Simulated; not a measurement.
{"formula": "WSi2", "space_group": "I4/mmm", "property": "dilute substitutional solute", "of": {"solute": "Ba"}, "method": {"name": "r²SCAN supercell, relaxed in a fixed cell and corrected for its strain", "program": "dft", "known_error": "In pure non-magnetic metals, plain r²SCAN missed 22 measured heats of solution by 0.13 eV on average and up to 0.5, 32 changes of volume by 0.6 Å³ and up to 3.8, with transition metals' the worst, and 18 bindings with a vacancy by 0.07 eV and up to 0.2, and all three heats at saturation were 0.3 to 0.7 eV too high; no compound was checked."}, "notes": ["One atom of Ba took the place of one of Si or W in a supercell of 60 atoms that repeats every 10.2 Å, and the atoms were relaxed in the fixed cell. Each of two unlike sites was calculated.", "No site between the atoms was calculated. Each relaxation kept its starting symmetry, so a lower form with less would have been missed. Zero-point motion and the entropy of vibrations are left out.", "The values leave out spin–orbit coupling."], "caution": "Some of these results are doubtful; see the notes after them.", "structure": {"cell": {"a": 3.212, "c": 7.803}, "sites": [["W", "2a", 0, 0, 0], ["Si", "4e", 0, 0, 0.3349]], "relaxed_in": "r²SCAN", "starting_structure": "a measured one from the Crystallography Open Database"}, "values": {"replaces": "Si", "heat_of_solution_from_its_element_eV": 7.69, "chemical_potential_of_the_replaced_atom_for_that_heat_from_its_element_eV": -0.46, "heat_of_solution_at_saturation_eV": 8.3, "change_of_volume_Å3_per_solute_atom": 20.8, "strongest_binding_with_a_neighbouring_vacancy_that_is_not_rare_at_that_chemical_potential_eV": null}, "ground_state": {"method": "r²SCAN", "program": "dft", "energy_above_hull_meV_per_atom": 0, "magnetic_order": "none"}, "notes_on_the_results": {"notes": ["With a vacancy of Si at 2.63 Å, a check fails. The electrons or holes that it frees crowd the bands of so small a supercell, which can make its energy far too high. So any figure below for the binding energy is only as calculated, and doesn't count as a value.", "Its heat of solution on Si is 7.69 eV, counted from bcc Ba (space group Im-3m). That is for the growth of the host that favours the solute most, with a chemical potential, counted from the element at 0 K, of −0.46 eV for Si, in equilibrium with solid W₃Si₄ from Alexandria. It would be 9.47 eV on W, in the growth that favours each. So those differences aren't site preferences. In a growth in which the host is poorest in Si, the Ba prefers the site of Si to that of W by 2.70 eV. In a growth in which the host is poorest in W, the Ba prefers the site of Si to that of W by 1.33 eV. At saturation the heat on Si is 8.30 eV, with chemical potentials, counted from the elements at 0 K, of −0.61 eV for Ba and −0.46 eV for Si, in equilibrium with solid W₃Si₄ from Alexandria and solid BaSi from the Materials Project. That heat depends on how stable solid W₃Si₄ really is, for which only a predicted structure was used. The higher that is, the less dissolves.", "Relaxing moves the nearest atoms: 5 Si by 0.01 to 0.25 Å outwards; 5 W by 0.15 Å outwards on average. By the cell's stress and the host's bulk modulus, each atom of Ba would swell the crystal by 20.8 Å³, or 155% of a mean atom's volume. For the fixed cell's strain, 0.26 eV has been taken off its energy there. For so large a misfit, larger cells changed the heats by up to 0.2 eV in our tests. No moment was put on the solute.", "Its binding energy with a vacancy of Si at 2.63 Å is 2.35 eV, so they attract. There the Ba, which is on Si, moves 0.61 Å towards the empty site, which is 23% of the way. With other neighbours it is 1.61 eV for W at 2.61 Å and 1.32 eV for Si at 2.58 Å. Each is counted from the solute and the vacancy in cells of their own, with every cell corrected for its strain. A lone vacancy takes 1.91 eV on Si and 3.13 eV on W, in the growth for which the heat of solution is given. A kind that takes over 0.3 eV more than the cheapest is rare, and its binding doesn't count.", "With a vacancy of W at 2.61 Å, the Ba moves over half way into the empty site, and the cell lies 5.03 eV under the two apart. That can part into other defects than those two, so it isn't counted as a binding, though it may be bound.", "The remaining notes are on the crystal's structure and ground state.", "Learned potentials relaxed some other structures of this formula and put them higher, and DFT didn't calculate them, so one may still be lower."]}, "run_times": {"this_property": ["Choice of a supercell: 3 s on 16 vCPUs (AMD EPYC).", "r²SCAN single point (3 atoms, 4,000 k-points): 46 s on 4 vCPUs (Intel Xeon 6975P-C).", "r²SCAN single point, 18 runs: from 13 s (3 atoms, 4,000 k-points) to 4.7 min (59 atoms, 200 k-points) on 16 vCPUs (AMD EPYC), summing to 25 min.", "r²SCAN relaxation in a fixed cell, 16 runs (3×3×3 k-mesh): from 20 s (60 atoms, 6 steps) to 1.7 min (59 atoms, 8 steps) on 16 vCPUs (AMD EPYC), summing to 12 min.", "Together these used 9.9 vCPU-hours.", "Its runs, timed or not, include those on the perfect crystal, but not any shared ones behind its elements' energies and its competing phases."]}}